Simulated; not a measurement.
{"material": "amorphous Al₇₃Ti₂₇ oxide", "family": "amorphous high-κ oxides", "design": {"base": "Al", "second": "Ti", "second_percent": 27, "third": null, "third_percent": 0, "fourth": null, "fourth_percent": 0, "nitrogen": 0}, "nominal_atomic_percent": {"Al": 27.7, "O": 62.05, "Ti": 10.25}, "method": "One cell of this glass, which learned potentials quenched from the melt and DFT then relaxed. One cell's values scatter about the glass's. Springs kept the hot anions from pairing. So fast a quench leaves more disorder than a real glass has, and the composition may really crystallise or unmix. VASP then calculated the cells in r²SCAN+rVV10 at one k-point, without spin. A cell counts as relaxed if no force is over 0.15 eV/Å. A learned potential proposes how the ions follow a strain or a field, and directions in which it slides are pinned. That can leave one cell's modulus a fifth too high. The moduli are Voigt's averages, an upper bound. Neighbours are counted within 1.32 times the cation's usual distance to its three nearest anions, and their means are over the cations. The mean bond length averages each kind of bond's median. The formation energy is from the elements' crystals and molecules, whose runs had their own cutoff and k-meshes, with no correction. The electrons' responses are plain r²SCAN's. The spectrum is of independent electrons on a finer mesh, with the empty bands raised by HSE06's shift. Tauc's line is fitted where α is 30,000 to 200,000 per cm, and no gap is given where it ends well below the cells' lowest transitions. The index is at 633 nm, from ε∞ in a finite field, with that spectrum's dispersion.", "check_against_measurements": {"summary": "Against measurements on dense films and bulk glasses of oxides and oxynitrides, this method's mean error, and its root-mean-square error in a change, were: density 1% low and 5% (45 cases); Young's modulus 18% low and 21% (29 cases); index 1% high and 3% (34 cases); dielectric constant κ 3% low and 37% (76 cases); Tauc gap 13% low and 23% (31 cases, and 1 with no value). Over amorphous materials of all sorts, they were 1% high and 2% for 50 bond lengths, and 1% high and 13% for 53 coordination numbers. No formation energy or thermal conductivity was compared.", "properties": {"density": {"bar": "met", "least_change_taken_as_resolved": "12%"}, "Young's modulus": {"bar": "missed, with an error in a change of 21% (23% among films), against a bar of 11% and 64% for predicting no change", "least_change_taken_as_resolved": "26%"}, "refractive index": {"bar": "missed, with an error in a change of 4.1% among films, against a bar of 3.5% and 19% for predicting no change", "least_change_taken_as_resolved": "7%"}, "dielectric constant κ": {"bar": "missed, with an error in a change of 37% (45% among films), against a bar of 15% and 90% for predicting no change", "least_change_taken_as_resolved": "57%"}, "Tauc gap": {"bar": "missed, with an error in a change of 23%, against a bar of 9% and 39% for predicting no change", "least_change_taken_as_resolved": "26%"}, "mean bond length": {"bar": "missed, with an error in a change of 2.7% among films, against a bar of 2% and 22% for predicting no change", "least_change_taken_as_resolved": "4%"}, "mean coordination number": {"bar": "missed, with an error in a change of 13% (15% among films), against a bar of 10% and 69% for predicting no change", "least_change_taken_as_resolved": "17%"}}}, "atoms_in_the_cell": {"Al": 28, "O": 64, "Ti": 11}, "density_g_per_cm3": 3.307, "youngs_modulus_gpa": 135.768, "mean_coordination": 4.872, "mean_bond_length_angstrom": 1.847, "formation_energy_ev_per_atom": -3.236, "static_dielectric_constant": 11.171, "refractive_index": 1.871, "tauc_gap_ev": 4.575, "bulk_modulus_gpa": 96.103, "shear_modulus_gpa": 53.683, "electronic_dielectric_constant": 3.392, "hse06_gap_between_levels_at_gamma_ev": 4.396, "failures": [], "structure_from_the_learned_potential": {"cubic_cell_side_angstrom": 10.501, "positions_angstrom": {"Al": [[2.056, 1.183, 6.035], [3.115, 4.145, 1.888], [8.359, 8.195, 2.875], [5.041, 0.757, 6.005], [9.881, 10.409, 1.725], [2.05, 7.206, 7.769], [5.975, 8.911, 4.845], [3.071, 10.144, 3.675], [4.506, 6.616, 6.375], [2.485, 4.464, 5.908], [10.257, 0.307, 8.905], [2.0, 7.075, 2.472], [8.58, 1.417, 4.149], [4.834, 5.281, 3.814], [1.212, 2.877, 8.508], [6.288, 5.145, 8.748], [7.538, 5.351, 3.322], [8.169, 6.197, 0.114], [5.761, 10.18, 9.663], [6.848, 0.124, 2.168], [0.735, 3.421, 4.205], [3.966, 1.177, 1.07], [0.711, 9.063, 4.272], [4.651, 2.332, 8.574], [8.104, 8.991, 10.244], [9.708, 1.844, 6.558], [5.023, 2.103, 3.409], [3.414, 9.391, 7.686]], "O": [[0.432, 6.366, 2.937], [4.829, 1.168, 9.871], [9.583, 10.044, 0.008], [6.706, 9.822, 0.625], [5.527, 7.288, 5.162], [3.284, 7.917, 6.686], [0.837, 1.243, 7.264], [8.499, 0.765, 2.45], [9.911, 9.148, 3.028], [5.624, 1.318, 1.905], [5.75, 1.907, 7.278], [9.939, 3.158, 1.081], [5.132, 3.878, 9.223], [2.101, 2.815, 5.339], [9.344, 4.478, 3.719], [2.406, 5.437, 7.342], [6.299, 10.034, 6.228], [6.982, 9.252, 3.379], [4.745, 2.277, 5.143], [6.895, 1.92, 4.174], [4.486, 3.725, 2.904], [3.743, 5.089, 0.45], [3.484, 0.437, 6.869], [10.155, 2.139, 4.637], [0.799, 0.847, 1.955], [8.852, 0.382, 5.583], [0.77, 1.618, 9.724], [1.677, 10.46, 4.823], [5.95, 6.14, 2.661], [0.425, 6.802, 8.387], [1.001, 4.97, 5.074], [4.332, 7.964, 0.983], [3.966, 5.215, 5.362], [4.889, 6.009, 7.991], [2.193, 8.613, 3.308], [9.993, 5.889, 0.378], [8.916, 1.113, 8.032], [3.011, 3.013, 8.142], [8.409, 7.488, 9.243], [0.276, 7.784, 5.389], [8.397, 6.812, 3.924], [9.858, 9.332, 7.899], [10.313, 3.46, 7.545], [6.317, 6.152, 10.319], [8.052, 8.29, 6.501], [1.391, 3.758, 2.537], [1.982, 8.982, 8.617], [1.634, 7.512, 0.789], [8.087, 5.095, 1.64], [4.565, 9.994, 4.577], [8.102, 4.929, 9.107], [6.441, 4.544, 4.465], [3.473, 1.128, 2.886], [2.935, 2.635, 0.832], [1.508, 4.38, 9.673], [3.302, 5.901, 2.74], [6.735, 4.524, 7.092], [4.505, 9.14, 9.023], [3.016, 10.215, 0.635], [8.244, 7.819, 1.172], [7.225, 9.793, 8.795], [9.229, 5.88, 6.505], [8.271, 2.932, 6.17], [2.832, 6.72, 9.322]], "Ti": [[1.034, 6.154, 9.988], [5.003, 6.342, 1.094], [8.682, 4.409, 7.413], [1.055, 2.287, 0.99], [3.493, 4.893, 8.966], [9.91, 4.733, 1.933], [10.13, 6.205, 4.684], [6.465, 3.18, 5.797], [8.027, 10.073, 7.085], [9.275, 7.619, 7.621], [2.986, 8.652, 10.356]]}}, "structure_relaxed_by_dft": {"cubic_cell_side_angstrom": 10.5, "positions_angstrom": {"Al": [[2.05, 1.185, 6.034], [3.116, 4.154, 1.885], [8.36, 8.196, 2.884], [5.042, 0.754, 6.004], [9.878, 10.421, 1.727], [2.04, 7.198, 7.752], [5.975, 8.919, 4.844], [3.064, 10.148, 3.679], [4.521, 6.616, 6.372], [2.489, 4.46, 5.898], [10.261, 0.305, 8.909], [1.999, 7.077, 2.478], [8.576, 1.41, 4.157], [4.834, 5.284, 3.809], [1.212, 2.865, 8.502], [6.295, 5.149, 8.74], [7.537, 5.355, 3.326], [8.173, 6.206, 0.122], [5.757, 10.171, 9.672], [6.84, 0.138, 2.176], [0.717, 3.427, 4.2], [3.96, 1.179, 1.069], [0.704, 9.071, 4.269], [4.661, 2.328, 8.577], [8.095, 8.991, 10.258], [9.704, 1.836, 6.554], [5.008, 2.104, 3.408], [3.411, 9.386, 7.674]], "O": [[0.43, 6.372, 2.933], [4.829, 1.165, 9.874], [9.573, 10.049, 0.012], [6.694, 9.814, 0.64], [5.538, 7.289, 5.159], [3.286, 7.905, 6.68], [0.835, 1.234, 7.269], [8.496, 0.771, 2.453], [9.906, 9.156, 3.028], [5.614, 1.328, 1.905], [5.76, 1.902, 7.278], [9.962, 3.194, 1.061], [5.13, 3.885, 9.21], [2.096, 2.814, 5.338], [9.363, 4.479, 3.73], [2.406, 5.422, 7.341], [6.298, 10.025, 6.232], [6.985, 9.258, 3.384], [4.738, 2.286, 5.149], [6.878, 1.889, 4.193], [4.483, 3.728, 2.905], [3.733, 5.102, 0.442], [3.478, 0.439, 6.865], [10.147, 2.139, 4.643], [0.792, 0.866, 1.961], [8.848, 0.375, 5.589], [0.772, 1.612, 9.723], [1.671, 10.461, 4.826], [5.952, 6.138, 2.657], [0.422, 6.789, 8.382], [1.003, 4.973, 5.076], [4.351, 7.965, 0.955], [3.973, 5.215, 5.363], [4.891, 6.017, 7.993], [2.186, 8.621, 3.304], [9.996, 5.889, 0.374], [8.917, 1.107, 8.035], [3.013, 3.004, 8.155], [8.414, 7.499, 9.257], [0.288, 7.783, 5.389], [8.402, 6.811, 3.931], [9.849, 9.33, 7.906], [10.313, 3.45, 7.536], [6.325, 6.147, 10.313], [8.04, 8.274, 6.517], [1.402, 3.77, 2.538], [1.981, 8.973, 8.613], [1.653, 7.499, 0.786], [8.102, 5.112, 1.65], [4.563, 9.999, 4.575], [8.107, 4.928, 9.099], [6.446, 4.53, 4.452], [3.46, 1.133, 2.887], [2.938, 2.643, 0.831], [1.505, 4.373, 9.663], [3.314, 5.911, 2.735], [6.733, 4.518, 7.086], [4.507, 9.14, 9.008], [3.019, 10.212, 0.625], [8.238, 7.815, 1.182], [7.222, 9.787, 8.805], [9.234, 5.868, 6.499], [8.27, 2.931, 6.17], [2.822, 6.716, 9.307]], "Ti": [[1.036, 6.148, 9.984], [5.009, 6.339, 1.084], [8.68, 4.394, 7.409], [1.059, 2.297, 0.985], [3.49, 4.894, 8.954], [9.929, 4.765, 1.937], [10.118, 6.201, 4.714], [6.452, 3.167, 5.788], [8.031, 10.069, 7.101], [9.27, 7.616, 7.628], [2.992, 8.644, 10.346]]}}, "run_times": ["melt and quench on the learned potential PET-MAD-S 1.6 (with VASP's single points, to correct its pressure), 6 runs (100 to 103 atoms): 5,813 to 6,898 s each on 4 vCPUs (AMD EPYC).", "r²SCAN+rVV10 relaxation in VASP, 6 runs (100 to 103 atoms): 342 to 729 s each on 16 vCPUs (AMD EPYC, Intel Xeon).", "r²SCAN response to a field in VASP, 4 runs (100 to 103 atoms): 576 to 1,327 s each on 16 vCPUs (AMD EPYC, Intel Xeon).", "r²SCAN+rVV10 force constants in VASP, 4 runs (100 to 103 atoms): 437 to 618 s each on 16 vCPUs (AMD EPYC, Intel Xeon).", "r²SCAN+rVV10 elastic constants in VASP, 6 runs (100 to 103 atoms): 636 to 1,525 s each on 16 vCPUs (AMD EPYC, Intel Xeon).", "HSE06 levels in VASP, 4 runs (100 to 103 atoms): 108 to 189 s each on 16 vCPUs (AMD EPYC, Intel Xeon).", "r²SCAN optical spectrum in VASP, 4 runs (100 to 103 atoms): 337 to 804 s each on 16 vCPUs (AMD EPYC)."]}